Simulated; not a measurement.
{"material": "amorphous SiO₂/largely crystalline HfO₂ with an oxide layer of 75% Dy and 25% Ti", "family": "dipole layers between amorphous silica and largely crystalline hafnia", "design": {"dopant": "Dy", "codopant": "Ti", "share": 25}, "added_cations_1e14_per_cm2": {"Dy": 5.44, "Ti": 1.81}, "method": "Learned potentials made this structure. NEP89 quenched the two films, and PET-MAD relaxed them, and then, with every mass set to 25 u, melted the middle of the stack at 5000 K, held it at 3200 K for 4.5 ps, cooled it to 1400 K in 9 ps and then to 100 K, and relaxed it. r²SCAN in our DFT code at 500 eV (PAW, Γ point, dipole correction) then relaxed it for up to 12 steps, towards 0.12 eV/Å. Atoms tagged 0 stayed where the potentials put them, and those tagged 2 moved as one body. The undoped stacks' and crystalline oxides' values were calculated beforehand in our DFT code, with the same PAW files. A threshold shift is the vacuum step of a blank, which is the same stack with a layer of HfO₂, less this stack's. The learned potential is poor for open 4f shells, so it melted Y in place of Dy, and only the DFT relaxation tells the two apart. There Dy is trivalent, with its 4f electrons held in the core, so their levels are left out of the gap.", "check_against_measurements": "This method missed its check: for six elements, differences between mean shifts were 0.32 V off, where 0.25 was allowed and predicting no change gives 0.44. That supports a large change's direction, and not its size. The other quantities are unchecked. Measured with Dy alone, in other stacks: about −0.25 V from a 1 nm cap, of which an unknown share reached the interface (Van Elshocht et al., Journal of Vacuum Science and Technology B 27, 209, 2009). Measured with Ti alone, in other stacks: about +0.25 V for 1 nm of its oxide (Maeng et al., Applied Physics Letters 96, 082905, 2010).", "limits": "There is no silicon channel, gate metal or fixed charge, and the layer was put at the interface by hand. The potentials have no explicit long-range electrostatics. PET-MAD's energies favour large dipoles more than r²SCAN's do, so it probably exaggerates differences between layers. The slab's free faces can set its gap. The melt's height is fixed by an assumed volume for each oxide, which the added thickness mostly repeats.", "note": "This is one small glass. Its step scatters from glass to glass by 0.6 to 1.2 V, depending on the layer, so only the mean of many is a prediction. A state's shares are as our DFT code divides it among the atoms, and another division would give other shares.", "caution": "Some of these results are doubtful; see the notes after them.", "zero_of_the_shifts": "The blank only adds HfO₂ to HfO₂, which should shift nothing, yet its vacuum step lies 0.26 ± 0.05 V from that of the stack with no layer, for an unknown cause. So the zero of these shifts is unsure by about that much, and those from the blank were mostly more negative than the measured ones. This layer's mean shift is negative from the blank and positive from the stack with no layer, so the calculation doesn't show which way it moves a threshold.", "threshold_shift_of_all_cells_V": {"mean": -0.188, "standard_error": 0.069, "cells": 127, "mean_from_the_stack_with_no_layer": 0.077}, "r2SCAN": {"vacuum_step_hafnia_less_silica_eV": -0.693, "slab_gap_eV": 2.911, "highest_filled_state_shares": {"Si": 0.0, "O": 0.94, "Hf": 0.06, "Ti": 0.0, "Dy": 0.0}, "lowest_empty_state_shares": {"Si": 0.0, "O": 0.23, "Hf": 0.07, "Ti": 0.69, "Dy": 0.01}, "threshold_shift_V": -0.159, "largest_force_left_eV_per_angstrom": 0.111, "dopants": {"Dy": {"effective_coordination_number": 5.47, "oxygen_bond_angstrom": 2.27, "share_of_its_oxygens_on_Si": 0.31, "share_of_its_oxygens_on_Hf": 0.72}, "Ti": {"effective_coordination_number": 4.51, "oxygen_bond_angstrom": 1.88, "share_of_its_oxygens_on_Si": 0.0, "share_of_its_oxygens_on_Hf": 0.9}}, "Si_O_Si_bridges": 44, "oxygens_on_one_Si": 8, "O_O_bonds": 0}, "structure_from_the_learned_potentials": {"cell_angstrom": [10.5, 10.5, 29.0], "elements": "Si O Si O O O O O O Si O O O O Si Si O Si O Si O O O O Si O Si Si O O Si O O Si Si Si O O O Si O Si O O O Si Si Si Si O O O O O O O O O O O Si Si O O Si O O Si O O O O O O O Hf Hf O O Hf O O O Hf O O Hf O Hf O O Hf O Hf O O Hf Hf O O Hf O O Hf O O O O Hf Hf Hf O O O O O Hf O Hf O O O O O O O O Hf Hf O O O Hf Hf Hf O O O O O O Hf Hf O O O O O Ti O Dy Dy O Dy Dy O O O Dy Ti O Dy O O O", "tags": "000101000011010100011110011110011111011001010010000110010001110111100011112121111121212121212111112212112121222211122122222112111221221212221222111111111111111111111", "positions_angstrom": [[9.522, 5.212, 6.445], [1.116, 10.161, 7.655], [8.882, 2.516, 6.438], [2.149, 10.375, 12.186], [2.77, 6.05, 5.612], [8.735, 2.668, 12.773], [8.828, 3.955, 5.661], [6.67, 3.954, 9.011], [2.35, 8.626, 5.73], [1.227, 9.735, 6.065], [1.761, 8.528, 14.239], [1.242, 5.035, 12.172], [7.623, 1.512, 6.171], [4.399, 8.065, 10.294], [9.323, 7.994, 6.384], [3.469, 4.401, 9.137], [2.025, 3.406, 5.35], [4.542, 7.228, 8.895], [2.175, 1.933, 7.4], [2.953, 1.094, 11.462], [8.643, 1.218, 10.551], [0.131, 1.183, 9.086], [4.497, 1.028, 11.901], [5.944, 7.46, 8.076], [6.15, 8.318, 6.696], [2.643, 0.891, 9.845], [0.99, 6.607, 11.562], [9.806, 7.763, 9.509], [2.603, 2.636, 11.981], [8.635, 5.38, 7.812], [1.447, 2.0, 5.943], [8.66, 6.932, 10.356], [6.372, 2.362, 11.016], [8.635, 6.727, 12.008], [9.136, 2.633, 11.211], [1.529, 3.638, 11.314], [1.71, 0.561, 5.222], [4.303, 3.087, 9.536], [4.13, 8.758, 12.908], [3.375, 7.465, 6.18], [9.518, 6.581, 5.602], [5.798, 1.862, 12.483], [7.717, 8.217, 6.277], [4.364, 5.705, 9.435], [3.365, 7.484, 7.806], [2.111, 4.739, 6.326], [2.802, 9.573, 13.488], [8.258, 4.146, 8.787], [6.875, 0.624, 7.337], [3.033, 4.495, 7.621], [9.944, 7.774, 7.89], [6.586, 0.769, 13.427], [0.258, 2.707, 11.249], [5.924, 9.937, 6.789], [8.842, 2.826, 8.036], [9.682, 9.33, 9.924], [4.935, 7.755, 5.725], [0.576, 4.932, 6.824], [10.242, 9.147, 5.696], [4.737, 6.232, 12.326], [9.27, 0.308, 9.354], [5.854, 2.656, 9.5], [5.98, 1.523, 8.329], [0.674, 6.988, 10.026], [4.016, 7.551, 11.811], [8.848, 3.971, 10.288], [8.3, 5.279, 12.671], [1.67, 0.915, 8.553], [10.326, 1.927, 6.066], [8.086, 10.448, 8.182], [2.071, 4.278, 9.945], [3.271, 0.229, 14.463], [6.494, 6.749, 17.696], [8.389, 1.752, 19.947], [1.373, 4.885, 23.773], [0.544, 8.277, 15.846], [8.378, 6.33, 22.243], [0.464, 2.242, 17.387], [4.248, 5.96, 15.26], [8.887, 2.366, 18.025], [6.236, 7.566, 15.05], [8.408, 2.81, 15.912], [6.621, 2.494, 21.767], [6.463, 7.654, 19.643], [1.366, 2.441, 23.71], [1.351, 1.421, 20.139], [3.122, 3.737, 23.349], [4.902, 1.235, 20.031], [6.623, 3.744, 23.354], [4.776, 3.591, 19.009], [4.876, 10.135, 23.77], [3.132, 2.358, 19.61], [10.12, 7.737, 21.752], [4.118, 4.517, 17.294], [2.351, 3.879, 18.406], [1.274, 6.389, 20.016], [7.602, 5.154, 17.135], [0.903, 4.21, 16.968], [6.626, 10.464, 21.956], [8.379, 10.142, 23.768], [10.238, 7.501, 19.633], [3.126, 5.208, 21.958], [1.2, 6.314, 16.096], [6.482, 2.567, 19.701], [10.122, 10.463, 21.946], [0.432, 4.073, 14.867], [3.121, 2.487, 21.762], [2.789, 3.744, 15.88], [4.876, 1.078, 22.248], [10.126, 8.99, 23.336], [1.374, 1.075, 22.235], [10.114, 2.491, 21.756], [4.916, 9.017, 19.361], [1.122, 9.013, 19.506], [8.355, 6.794, 20.039], [8.374, 2.449, 23.719], [4.876, 6.326, 22.246], [1.339, 9.872, 16.7], [3.127, 8.989, 23.34], [6.636, 7.742, 21.761], [3.129, 7.735, 21.757], [3.128, 10.46, 21.949], [4.87, 4.887, 23.778], [7.267, 9.246, 18.534], [9.759, 8.029, 17.684], [1.375, 7.694, 23.705], [3.792, 6.407, 17.729], [9.069, 3.943, 14.274], [0.934, 0.232, 18.56], [8.385, 7.698, 23.718], [6.625, 5.214, 21.964], [9.433, 0.308, 17.841], [8.374, 1.082, 22.241], [1.375, 6.321, 22.239], [5.476, 10.401, 17.899], [4.869, 2.444, 23.723], [9.601, 4.577, 17.622], [4.881, 7.694, 23.716], [8.375, 4.892, 23.774], [10.124, 5.208, 21.954], [7.555, 3.926, 18.721], [6.631, 8.992, 23.346], [10.121, 3.738, 23.345], [1.377, 10.135, 23.76], [10.216, 7.074, 12.454], [2.878, 0.842, 18.265], [4.525, 8.98, 16.74], [8.066, 5.412, 15.213], [8.463, 9.456, 17.139], [7.548, 7.713, 12.644], [3.167, 7.656, 19.499], [6.195, 5.703, 13.791], [4.684, 1.37, 16.623], [2.331, 5.465, 14.409], [7.24, 9.256, 14.112], [5.952, 4.176, 16.449], [5.703, 3.136, 13.529], [2.397, 7.248, 11.931], [2.629, 1.31, 16.082], [5.034, 7.324, 16.41], [6.867, 1.553, 17.935], [6.367, 1.991, 15.49], [6.997, 10.216, 16.164], [4.943, 6.487, 20.183], [9.199, 8.947, 15.332]]}, "structure_after_r2SCAN": {"cell_angstrom": [10.5, 10.5, 29.0], "elements": "Si O Si O O O O O O Si O O O O Si Si O Si O Si O O O O Si O Si Si O O Si O O Si Si Si O O O Si O Si O O O Si Si Si Si O O O O O O O O O O O Si Si O O Si O O Si O O O O O O O Hf Hf O O Hf O O O Hf O O Hf O Hf O O Hf O Hf O O Hf Hf O O Hf O O Hf O O O O Hf Hf Hf O O O O O Hf O Hf O O O O O O O O Hf Hf O O O Hf Hf Hf O O O O O O Hf Hf O O O O O Ti O Dy Dy O Dy Dy O O O Dy Ti O Dy O O O", "tags": "000101000011010100011110011110011111011001010010000110010001110111100011112121111121212121212111112212112121222211122122222112111221221212221222111111111111111111111", "positions_angstrom": [[9.522, 5.212, 6.445], [1.116, 10.161, 7.655], [8.882, 2.516, 6.438], [2.05, 10.466, 12.108], [2.77, 6.05, 5.612], [8.754, 2.885, 12.759], [8.828, 3.955, 5.661], [6.67, 3.954, 9.011], [2.35, 8.626, 5.73], [1.227, 9.735, 6.065], [1.736, 8.637, 14.172], [1.126, 5.08, 12.09], [7.623, 1.512, 6.171], [4.312, 8.127, 10.239], [9.323, 7.994, 6.384], [3.463, 4.419, 9.136], [2.025, 3.406, 5.35], [4.542, 7.228, 8.895], [2.175, 1.933, 7.4], [2.906, 1.17, 11.424], [8.642, 1.276, 10.553], [0.129, 1.202, 9.063], [4.45, 1.106, 11.843], [5.944, 7.46, 8.076], [6.15, 8.318, 6.696], [2.657, 0.922, 9.814], [0.925, 6.636, 11.498], [9.797, 7.829, 9.488], [2.574, 2.701, 11.965], [8.635, 5.38, 7.812], [1.447, 2.0, 5.943], [8.626, 7.006, 10.274], [6.364, 2.397, 10.969], [8.541, 6.903, 11.925], [9.137, 2.7, 11.211], [1.491, 3.684, 11.29], [1.71, 0.561, 5.222], [4.287, 3.098, 9.51], [4.029, 8.9, 12.822], [3.375, 7.465, 6.18], [9.518, 6.581, 5.602], [5.696, 2.022, 12.411], [7.717, 8.217, 6.277], [4.371, 5.713, 9.444], [3.365, 7.484, 7.806], [2.111, 4.739, 6.326], [2.729, 9.729, 13.424], [8.258, 4.146, 8.787], [6.875, 0.624, 7.337], [3.033, 4.495, 7.621], [9.944, 7.774, 7.89], [6.539, 1.02, 13.37], [0.26, 2.7, 11.204], [5.924, 9.937, 6.789], [8.842, 2.826, 8.036], [9.694, 9.385, 9.929], [4.935, 7.755, 5.725], [0.576, 4.932, 6.824], [10.242, 9.147, 5.696], [4.738, 6.388, 12.276], [9.262, 0.353, 9.357], [5.835, 2.671, 9.47], [5.98, 1.523, 8.329], [0.671, 7.057, 9.976], [3.954, 7.659, 11.77], [8.874, 4.029, 10.272], [8.077, 5.483, 12.556], [1.67, 0.915, 8.553], [10.326, 1.927, 6.066], [8.086, 10.448, 8.182], [2.06, 4.314, 9.926], [3.148, 0.428, 14.358], [6.429, 7.322, 17.511], [8.28, 2.332, 19.741], [1.258, 5.528, 23.539], [0.412, 8.756, 15.776], [8.263, 6.974, 22.009], [0.393, 2.758, 17.198], [4.091, 6.442, 15.131], [8.816, 2.928, 17.825], [6.162, 7.894, 14.884], [8.371, 3.253, 15.726], [6.506, 3.138, 21.533], [6.356, 8.239, 19.438], [1.251, 3.085, 23.476], [1.27, 2.006, 19.894], [3.006, 4.381, 23.115], [4.79, 1.824, 19.793], [6.508, 4.388, 23.119], [4.708, 4.12, 18.689], [4.761, 10.779, 23.535], [3.035, 2.961, 19.37], [10.004, 8.38, 21.518], [4.049, 5.057, 17.002], [2.284, 4.495, 18.216], [1.162, 6.986, 19.793], [7.569, 5.753, 16.94], [0.836, 4.744, 16.807], [6.511, 11.108, 21.722], [8.264, 10.786, 23.533], [10.136, 8.098, 19.445], [3.011, 5.852, 21.723], [1.075, 6.804, 16.097], [6.381, 3.129, 19.461], [10.007, 11.107, 21.712], [0.378, 4.612, 14.723], [3.006, 3.131, 21.528], [2.7, 4.242, 15.681], [4.761, 1.722, 22.013], [10.011, 9.634, 23.101], [1.258, 1.719, 22.001], [9.999, 3.134, 21.522], [4.79, 9.605, 19.177], [1.012, 9.593, 19.24], [8.243, 7.379, 19.824], [8.259, 3.092, 23.485], [4.761, 6.97, 22.012], [1.24, 10.389, 16.471], [3.012, 9.633, 23.106], [6.521, 8.386, 21.527], [3.014, 8.379, 21.523], [3.013, 11.104, 21.715], [4.755, 5.531, 23.543], [7.175, 9.846, 18.398], [9.602, 8.521, 17.487], [1.26, 8.338, 23.471], [3.741, 6.946, 17.538], [9.052, 4.346, 14.135], [0.866, 0.839, 18.31], [8.27, 8.342, 23.484], [6.51, 5.858, 21.73], [9.345, 0.849, 17.668], [8.258, 1.726, 22.007], [1.26, 6.965, 22.005], [5.36, 10.962, 17.731], [4.754, 3.088, 23.489], [9.52, 5.058, 17.474], [4.766, 8.338, 23.482], [8.26, 5.536, 23.54], [10.009, 5.852, 21.719], [7.42, 4.466, 18.44], [6.516, 9.636, 23.111], [10.006, 4.382, 23.111], [1.262, 10.779, 23.526], [10.157, 7.115, 12.394], [2.795, 1.454, 17.995], [4.469, 9.505, 16.566], [8.154, 5.904, 15.055], [8.35, 10.008, 16.988], [7.592, 8.04, 12.489], [3.06, 8.221, 19.262], [6.058, 5.882, 13.859], [4.616, 1.852, 16.35], [2.153, 6.14, 14.284], [7.239, 9.536, 13.967], [5.934, 4.801, 16.091], [5.552, 3.339, 13.384], [2.339, 7.243, 11.96], [2.582, 1.822, 15.792], [4.941, 7.847, 16.253], [6.772, 2.07, 17.718], [6.379, 2.349, 15.292], [6.916, 10.659, 15.985], [4.831, 7.082, 19.955], [9.138, 9.445, 15.159]]}, "notes_on_the_results": {"known_limit": "Where our DFT code holds a lanthanide's 4f shell in the core, it uses pslibrary's PAW files with an added f projector. That projector was set by agreement with VASP, so a repeat in VASP isn't wholly independent. "}, "run_times": ["melt and quench of 2 cells with the learned potential PET-MAD, 64 runs (165 atoms): 1,990 to 5,839 s each on 4 vCPUs (AMD EPYC, Intel Xeon).", "r²SCAN relaxation in our DFT code, 128 runs (165 atoms): 114 to 1,464 s each on 16 vCPUs (AMD EPYC, Intel Xeon).", "HSE06 single point in our DFT code, 4 runs (165 atoms): 517 to 882 s each on 16 vCPUs (AMD EPYC)."]}